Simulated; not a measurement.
{"material": "amorphous SiO₂/largely crystalline HfO₂ with an oxide layer of 50% Tb and 50% Zr", "family": "dipole layers between amorphous silica and largely crystalline hafnia", "design": {"dopant": "Zr", "codopant": "Tb", "share": 50}, "added_cations_1e14_per_cm2": {"Tb": 3.63, "Zr": 3.63}, "method": "Learned potentials made this structure. NEP89 quenched the two films, and PET-MAD relaxed them, and then, with every mass set to 25 u, melted the middle of the stack at 5000 K, held it at 3200 K for 4.5 ps, cooled it to 1400 K in 9 ps and then to 100 K, and relaxed it. r²SCAN in our DFT code at 500 eV (PAW, Γ point, dipole correction) then relaxed it for up to 12 steps, towards 0.12 eV/Å. Atoms tagged 0 stayed where the potentials put them, and those tagged 2 moved as one body. The undoped stacks' and crystalline oxides' values were calculated beforehand in our DFT code, with the same PAW files. A threshold shift is the vacuum step of a blank, which is the same stack with a layer of HfO₂, less this stack's. The learned potential is poor for open 4f shells, so it melted Y in place of Tb, and only the DFT relaxation tells the two apart. There Tb is trivalent, with its 4f electrons held in the core, so their levels are left out of the gap.", "check_against_measurements": "This method missed its check: for six elements, differences between mean shifts were 0.32 V off, where 0.25 was allowed and predicting no change gives 0.44. That supports a large change's direction, and not its size. The other quantities are unchecked. No measured shift was compared for Tb. No measured shift was compared for Zr.", "limits": "There is no silicon channel, gate metal or fixed charge, and the layer was put at the interface by hand. The potentials have no explicit long-range electrostatics. PET-MAD's energies favour large dipoles more than r²SCAN's do, so it probably exaggerates differences between layers. The slab's free faces can set its gap. The melt's height is fixed by an assumed volume for each oxide, which the added thickness mostly repeats.", "note": "This is one small glass. Its step scatters from glass to glass by 0.6 to 1.2 V, depending on the layer, so only the mean of many is a prediction. A state's shares are as our DFT code divides it among the atoms, and another division would give other shares.", "caution": "Some of these results are doubtful; see the notes after them.", "zero_of_the_shifts": "The blank only adds HfO₂ to HfO₂, which should shift nothing, yet its vacuum step lies 0.26 ± 0.05 V from that of the stack with no layer, for an unknown cause. So the zero of these shifts is unsure by about that much, and those from the blank were mostly more negative than the measured ones.", "threshold_shift_of_all_cells_V": {"mean": -0.348, "standard_error": 0.06, "cells": 125, "mean_from_the_stack_with_no_layer": -0.085}, "r2SCAN": {"vacuum_step_hafnia_less_silica_eV": 0.172, "slab_gap_eV": 3.989, "highest_filled_state_shares": {"Si": 0.0, "O": 0.95, "Hf": 0.04, "Tb": 0.0, "Zr": 0.0}, "lowest_empty_state_shares": {"Si": 0.35, "O": 0.64, "Hf": 0.0, "Tb": 0.01, "Zr": 0.0}, "threshold_shift_V": -0.793, "largest_force_left_eV_per_angstrom": 0.083, "dopants": {"Tb": {"effective_coordination_number": 5.35, "oxygen_bond_angstrom": 2.251, "share_of_its_oxygens_on_Si": 0.32, "share_of_its_oxygens_on_Hf": 0.73}, "Zr": {"effective_coordination_number": 5.08, "oxygen_bond_angstrom": 2.083, "share_of_its_oxygens_on_Si": 0.26, "share_of_its_oxygens_on_Hf": 0.79}}, "Si_O_Si_bridges": 42, "oxygens_on_one_Si": 12, "O_O_bonds": 0}, "structure_from_the_learned_potentials": {"cell_angstrom": [10.5, 10.5, 30.0], "elements": "Si O O Si Si O O O O Si O O O Si O Si O Si O O O O Si O Si Si Si Si O O Si O O O Si Si Si Si O O O O Si O O O Si O O O O O O O O Si O O O O O O O O O Si O Si O Si O Si O O O Hf O O Hf O Hf Hf Hf O O Hf Hf O Hf O O O Hf O Hf O O O O O Hf Hf O O Hf O Hf O O O O O O Hf Hf O O Hf O O O O O Hf O Hf O O O Hf O Hf O O O Hf Hf O O Hf O O O O O Tb O Tb O Zr O O Tb O O O O O O O Zr Zr O O Tb Zr", "tags": "0111101011101010110111000111001100110100100001010011111111011110001000012122112121212112222112111121222122111121111221221211222222122112121121211111111111111111111111", "positions_angstrom": [[6.169, 8.598, 8.855], [0.065, 0.175, 12.701], [9.864, 3.283, 9.85], [9.079, 0.398, 12.086], [6.911, 0.772, 14.087], [3.147, 6.063, 7.096], [0.95, 3.293, 11.883], [7.966, 6.501, 6.352], [5.671, 7.929, 10.262], [8.222, 8.061, 12.467], [8.168, 1.268, 13.132], [3.481, 0.656, 8.515], [10.48, 1.385, 15.463], [1.668, 5.991, 7.786], [8.864, 4.831, 16.886], [1.436, 3.488, 6.486], [5.531, 0.863, 13.171], [3.167, 10.271, 15.77], [7.749, 8.847, 9.046], [2.578, 6.253, 13.912], [5.132, 1.168, 10.546], [5.78, 6.99, 16.393], [9.06, 3.06, 6.832], [9.16, 4.525, 7.477], [2.323, 1.757, 8.703], [10.07, 4.11, 11.201], [7.098, 4.402, 12.497], [0.862, 6.97, 10.478], [2.502, 4.258, 5.473], [5.231, 5.897, 5.696], [8.852, 7.886, 9.74], [7.078, 4.787, 14.071], [0.892, 1.212, 9.225], [1.892, 6.64, 9.266], [5.852, 7.055, 11.645], [1.942, 5.228, 15.056], [6.396, 6.218, 6.84], [5.114, 1.892, 12.001], [6.425, 4.864, 7.777], [9.197, 1.808, 7.866], [7.105, 9.764, 14.626], [5.918, 7.503, 7.695], [6.14, 3.351, 7.2], [2.119, 2.193, 7.151], [5.834, 2.175, 8.269], [2.732, 2.928, 9.784], [3.899, 4.96, 6.123], [2.232, 10.441, 14.426], [10.445, 3.09, 5.892], [4.702, 3.563, 6.451], [1.797, 7.373, 11.779], [4.037, 1.14, 15.921], [0.115, 5.602, 10.918], [2.157, 3.705, 14.706], [6.356, 5.512, 11.543], [2.543, 3.396, 11.322], [2.955, 4.938, 11.54], [9.104, 0.957, 10.541], [7.493, 2.953, 6.317], [6.168, 3.109, 12.108], [8.277, 7.18, 11.064], [10.408, 8.271, 10.207], [3.699, 8.744, 15.693], [9.209, 6.753, 8.683], [0.376, 6.528, 6.865], [5.028, 0.92, 8.934], [8.229, 9.557, 11.861], [9.854, 1.72, 9.348], [5.696, 10.062, 8.434], [9.309, 6.097, 7.235], [1.32, 4.409, 7.846], [2.968, 6.328, 12.362], [7.311, 10.039, 22.709], [2.033, 6.166, 20.377], [2.057, 2.304, 24.474], [5.561, 3.675, 22.999], [0.383, 5.656, 15.091], [8.736, 9.821, 16.98], [3.813, 6.258, 24.102], [0.171, 6.061, 18.42], [2.061, 3.674, 23.001], [3.947, 7.249, 16.996], [9.06, 8.925, 23.002], [7.359, 3.399, 18.976], [5.564, 5.113, 24.525], [7.272, 2.051, 20.451], [0.298, 7.284, 20.321], [7.309, 7.513, 22.518], [0.313, 6.26, 24.102], [0.308, 7.512, 22.517], [9.061, 7.555, 24.475], [3.779, 8.453, 18.712], [5.515, 9.946, 19.256], [5.562, 10.363, 24.524], [0.119, 10.42, 16.643], [0.391, 8.517, 15.766], [7.216, 5.882, 18.703], [0.209, 3.433, 18.832], [2.058, 7.553, 24.477], [2.138, 10.236, 17.056], [2.06, 8.924, 23.003], [7.312, 6.26, 24.101], [3.806, 7.512, 22.518], [4.041, 5.924, 18.65], [0.311, 1.011, 24.099], [0.311, 10.038, 22.711], [0.248, 2.118, 20.356], [5.49, 8.605, 20.84], [1.962, 0.913, 20.586], [9.484, 7.805, 13.373], [0.307, 2.262, 22.515], [5.558, 6.07, 20.647], [3.507, 2.409, 12.218], [7.081, 8.847, 16.378], [7.283, 7.197, 20.35], [9.061, 10.363, 24.525], [3.804, 2.262, 22.516], [5.623, 4.587, 19.123], [0.312, 4.789, 22.712], [2.062, 10.362, 24.526], [2.104, 3.396, 20.79], [5.558, 2.305, 24.47], [9.088, 6.117, 20.439], [3.818, 7.188, 20.413], [2.064, 5.112, 24.527], [3.811, 1.011, 24.1], [9.058, 2.305, 24.471], [3.811, 4.788, 22.712], [5.558, 7.554, 24.473], [9.061, 3.676, 22.999], [9.013, 0.997, 20.613], [7.312, 1.011, 24.098], [3.81, 10.038, 22.712], [6.918, 0.916, 18.704], [3.846, 0.567, 18.933], [5.56, 8.926, 23.001], [3.798, 2.022, 20.426], [7.306, 2.264, 22.515], [5.536, 3.412, 20.851], [9.024, 4.637, 19.015], [9.062, 5.113, 24.525], [9.028, 8.562, 20.876], [7.312, 4.79, 22.709], [2.122, 8.665, 20.825], [2.585, 5.797, 16.467], [1.292, 1.877, 13.942], [9.088, 3.476, 20.864], [8.914, 9.926, 19.196], [6.691, 7.721, 12.877], [2.039, 9.98, 19.189], [5.554, 0.858, 20.783], [4.018, 3.204, 18.761], [2.109, 4.599, 18.844], [8.701, 4.14, 12.063], [5.658, 10.029, 17.139], [0.274, 0.684, 18.611], [4.341, 7.07, 12.214], [6.775, 1.729, 15.401], [0.358, 8.651, 18.823], [5.845, 3.97, 16.948], [5.617, 1.761, 16.975], [7.117, 5.296, 16.062], [7.129, 8.571, 18.817], [8.244, 7.167, 16.047], [0.873, 8.721, 13.655], [10.106, 6.703, 16.542]]}, "structure_after_r2SCAN": {"cell_angstrom": [10.5, 10.5, 30.0], "elements": "Si O O Si Si O O O O Si O O O Si O Si O Si O O O O Si O Si Si Si Si O O Si O O O Si Si Si Si O O O O Si O O O Si O O O O O O O O Si O O O O O O O O O Si O Si O Si O Si O O O Hf O O Hf O Hf Hf Hf O O Hf Hf O Hf O O O Hf O Hf O O O O O Hf Hf O O Hf O Hf O O O O O O Hf Hf O O Hf O O O O O Hf O Hf O O O Hf O Hf O O O Hf Hf O O Hf O O O O O Tb O Tb O Zr O O Tb O O O O O O O Zr Zr O O Tb Zr", "tags": "0111101011101010110111000111001100110100100001010011111111011110001000012122112121212112222112111121222122111121111221221211222222122112121121211111111111111111111111", "positions_angstrom": [[6.169, 8.598, 8.855], [-0.004, 0.148, 12.625], [9.863, 3.289, 9.812], [9.008, 0.372, 12.037], [6.838, 0.751, 14.04], [3.147, 6.063, 7.096], [0.915, 3.303, 11.839], [7.966, 6.501, 6.352], [5.644, 7.935, 10.244], [8.175, 8.049, 12.434], [8.095, 1.238, 13.076], [3.481, 0.656, 8.515], [10.322, 1.365, 15.365], [1.668, 5.991, 7.786], [8.732, 4.787, 16.718], [1.436, 3.488, 6.486], [5.461, 0.858, 13.128], [3.044, 10.257, 15.673], [7.749, 8.847, 9.046], [2.552, 6.215, 13.872], [5.102, 1.155, 10.532], [5.603, 6.968, 16.24], [9.06, 3.06, 6.832], [9.16, 4.525, 7.477], [2.323, 1.757, 8.703], [10.039, 4.121, 11.166], [7.048, 4.396, 12.414], [0.844, 6.974, 10.464], [2.502, 4.258, 5.473], [5.231, 5.897, 5.696], [8.844, 7.883, 9.743], [6.982, 4.784, 13.973], [0.892, 1.212, 9.225], [1.892, 6.64, 9.266], [5.816, 7.035, 11.607], [1.79, 5.214, 14.956], [6.396, 6.218, 6.84], [5.067, 1.898, 11.975], [6.425, 4.864, 7.777], [9.197, 1.808, 7.866], [7.013, 9.731, 14.528], [5.918, 7.503, 7.695], [6.14, 3.351, 7.2], [2.119, 2.193, 7.151], [5.834, 2.175, 8.269], [2.723, 2.944, 9.758], [3.899, 4.96, 6.123], [2.139, 10.457, 14.31], [10.445, 3.09, 5.892], [4.702, 3.563, 6.451], [1.782, 7.366, 11.754], [3.913, 1.126, 15.815], [0.092, 5.608, 10.885], [2.05, 3.693, 14.656], [6.31, 5.5, 11.443], [2.511, 3.402, 11.299], [2.929, 4.942, 11.488], [9.06, 0.96, 10.503], [7.493, 2.953, 6.317], [6.131, 3.1, 12.024], [8.256, 7.15, 11.04], [10.396, 8.277, 10.196], [3.489, 8.699, 15.55], [9.209, 6.753, 8.683], [0.376, 6.528, 6.865], [5.028, 0.92, 8.934], [8.169, 9.529, 11.783], [9.854, 1.72, 9.348], [5.696, 10.062, 8.434], [9.309, 6.097, 7.235], [1.32, 4.409, 7.846], [2.944, 6.316, 12.33], [7.112, 9.962, 22.54], [1.848, 6.1, 20.206], [1.858, 2.227, 24.306], [5.363, 3.598, 22.83], [0.242, 5.659, 14.877], [8.575, 9.782, 16.829], [3.614, 6.182, 23.933], [-0.012, 6.006, 18.276], [1.862, 3.597, 22.833], [3.776, 7.213, 16.86], [8.862, 8.848, 22.833], [7.166, 3.332, 18.79], [5.365, 5.037, 24.357], [7.085, 1.998, 20.29], [0.106, 7.214, 20.159], [7.111, 7.436, 22.349], [0.114, 6.184, 23.933], [0.109, 7.436, 22.349], [8.862, 7.478, 24.306], [3.581, 8.401, 18.55], [5.318, 9.886, 19.101], [5.364, 10.287, 24.356], [-0.048, 10.388, 16.532], [0.278, 8.485, 15.68], [7.033, 5.823, 18.51], [0.015, 3.363, 18.663], [1.859, 7.477, 24.308], [1.982, 10.242, 16.926], [1.861, 8.848, 22.834], [7.114, 6.183, 23.932], [3.607, 7.436, 22.35], [3.874, 5.875, 18.488], [0.112, 0.934, 23.931], [0.112, 9.961, 22.543], [0.062, 2.054, 20.196], [5.291, 8.536, 20.666], [1.768, 0.843, 20.449], [9.434, 7.808, 13.333], [0.108, 2.185, 22.347], [5.379, 6.003, 20.488], [3.473, 2.42, 12.186], [6.915, 8.798, 16.283], [7.098, 7.128, 20.184], [8.862, 10.286, 24.356], [3.606, 2.185, 22.347], [5.437, 4.534, 18.966], [0.114, 4.712, 22.543], [1.863, 10.286, 24.357], [1.921, 3.329, 20.602], [5.36, 2.228, 24.302], [8.892, 6.042, 20.272], [3.632, 7.122, 20.26], [1.865, 5.035, 24.358], [3.613, 0.934, 23.931], [8.859, 2.228, 24.302], [3.612, 4.712, 22.543], [5.36, 7.478, 24.304], [8.862, 3.599, 22.831], [8.82, 0.945, 20.471], [7.113, 0.935, 23.929], [3.612, 9.961, 22.543], [6.729, 0.856, 18.541], [3.653, 0.503, 18.805], [5.362, 8.849, 22.832], [3.608, 1.962, 20.266], [7.108, 2.188, 22.346], [5.346, 3.349, 20.682], [8.843, 4.566, 18.845], [8.863, 5.037, 24.356], [8.825, 8.473, 20.708], [7.113, 4.714, 22.541], [1.937, 8.59, 20.662], [2.327, 5.808, 16.394], [1.169, 1.864, 13.877], [8.887, 3.415, 20.685], [8.726, 9.868, 19.053], [6.654, 7.682, 12.839], [1.857, 9.919, 19.053], [5.379, 0.787, 20.622], [3.867, 3.13, 18.581], [1.921, 4.54, 18.656], [8.655, 4.141, 11.995], [5.457, 9.968, 16.987], [0.093, 0.631, 18.478], [4.312, 7.061, 12.186], [6.688, 1.712, 15.338], [0.177, 8.597, 18.67], [5.668, 3.95, 16.791], [5.479, 1.76, 16.882], [6.965, 5.28, 15.966], [6.934, 8.508, 18.638], [8.105, 7.137, 15.944], [0.856, 8.701, 13.598], [9.968, 6.658, 16.396]]}, "notes_on_the_results": {"known_limit": "Where our DFT code holds a lanthanide's 4f shell in the core, it uses pslibrary's PAW files with an added f projector. That projector was set by agreement with VASP, so a repeat in VASP isn't wholly independent. "}, "run_times": ["melt and quench of 2 cells with the learned potential PET-MAD, 64 runs (166 atoms): 2,493 to 5,575 s each on 4 vCPUs (AMD EPYC, Intel Xeon).", "r²SCAN relaxation in our DFT code, 127 runs (166 atoms): 112 to 939 s each on 16 vCPUs (AMD EPYC, Intel Xeon).", "HSE06 single point in our DFT code, 4 runs (166 atoms): 434 to 899 s each on 16 vCPUs (AMD EPYC, Intel Xeon)."]}